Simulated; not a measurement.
{"formula": "Nb3Br8", "space_group": "R-3m", "property": "the optical frequencies, with the atoms that move in each", "method": {"name": "lattice dynamics at Γ, starting from the crystal as relaxed in r²SCAN+D4", "program": "our DFT code", "run_in": "r²SCAN+D4", "as_run": ["Our DFT code calculated the vibrations at Γ from displacements in r²SCAN+D4, for the relaxed crystal, in its magnetic order."], "in_general": "The harmonic frequencies at the zone centre of the primitive cell are calculated in the ground state's own method and magnetic order, for a metal or an insulator. They leave out the longitudinal shift, anharmonicity and the rest of the zone, so they can't show that a crystal is stable. Against 15 or more crystals' measurements, r²SCAN's and HSE06's highest frequency was typically 2 or 3% off, more if soft. Our DFT code gives the force constants, or VASP the forces on displaced atoms, from which our own scripts take them. The scripts impose the crystal's symmetry and the acoustic sum rule, and find the modes."}, "notes": ["Our DFT code calculated the vibrations at Γ from displacements in r²SCAN+D4, for the relaxed crystal, in its magnetic order."], "caution": "Some of these results are doubtful; see the notes after them.", "structure": {"cell": {"a": 7.107, "c": 39.662}, "sites": [["Nb", "18h", 0.1342, 0.8658, 0.4154], ["Br", "6c", 0, 0, 0.2156], ["Br", "6c", 0, 0, 0.3655], ["Br", "18h", 0.164, 0.836, 0.954], ["Br", "18h", 0.1661, 0.8339, 0.5404]], "relaxed_in": "r²SCAN+D4", "starting_structure": "a measured one from the Crystallography Open Database"}, "values": {"lowest_optical_vibration_at_Γ_in_cm⁻¹": 17, "highest_vibration_at_Γ_without_the_longitudinal_shift_in_cm⁻¹": 306}, "notes_on_the_results": {"notes": ["Optical vibrations at Γ in cm⁻¹, each with the element that has the largest share of its kinetic energy: 17 (×2, 68% Br), 38 (68% Br), 70 (×2, 98% Br), 70 (×2, 99% Br), 84 (×2, 91% Br), 89 (73% Br), 89 (×2, 89% Br), 91 (72% Br), 116 (×2, 86% Br), 117 (×2, 87% Br), 119 (97% Br), 119 (98% Br), 124 (99% Br), 126 (99% Br), 131 (×2, 88% Br), 131 (×2, 89% Br), 137 (99% Br), 138 (99% Br), 138 (93% Br), 140 (92% Br), 144 (×2, 93% Br), 145 (×2, 91% Br), 156 (×2, 89% Br), 158 (×2, 87% Br), 169 (96% Br), 170 (96% Br), 174 (×2, 94% Br), 175 (×2, 95% Br), 195 (88% Br), 198 (×2, 59% Nb), 198 (×2, 60% Nb), 199 (88% Br), 214 (72% Nb), 214 (71% Nb), 246 (×2, 79% Nb), 247 (×2, 78% Nb), 275 (82% Nb), 276 (83% Nb), 277 (×2, 69% Nb), 278 (×2, 69% Nb), 300 (61% Nb), 306 (60% Nb). In a polar crystal these are the transverse frequencies.", "The lowest frequency is too near zero to tell whether the crystal would distort, since for such a vibration a real one under 20 cm⁻¹ can't be told from an imaginary one.", "Each element's frequency in cm⁻¹, if one of its atoms moved in every primitive cell, all in step, with the other atoms held, as a root mean square over sites and directions: Nb 219 and Br 147. The root mean square of all the frequencies at Γ, with the three acoustic ones as zero, is 170 cm⁻¹."], "on_the_method": {"caveats": ["The lowest frequency is too near zero to tell whether the crystal would distort, since for such a vibration a real one under 20 cm⁻¹ can't be told from an imaginary one."]}}, "run_times": {"this_calculation": ["Our DFT code, r²SCAN+D4 finite-difference Γ-point phonons with their ground state, 2 runs (22 atoms, spin-polarised): 21 min (81 k-points) and 93 min (338 k-points) on 16 vCPUs (AMD EPYC)."]}}